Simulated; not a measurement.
{"fragment": "Al(CH3CH(CH2)CH3)2(dmap)", "formula": "AlC13H30NO", "abbreviations": {"CH3CH(CH2)CH3": "isobutyl, C4H9", "dmap": "1-dimethylamino-2-propoxide, C5H12NO"}, "face": "Ni₂Al₃(10-11)", "about": "Part of a network of reactions for the thermal atomic layer deposition of Ni2Al3 on itself. The slab was cut from the crystal at rev-vdW-DF2's lattice (a = 4.023, c = 4.895 Å), and is 8.5 Å thick, with its lowest 56% of atoms held and Al outermost. In rev-vdW-DF2 it had the lowest surface energy of 27 endings of 9 low-index faces that aren't polar, each in its smallest cell, at chemical potentials midway between those of the film's equilibria with its two neighbouring solids. In rev-vdW-DF2's tests of this slab with Cl, CO and an adatom, a finer k-mesh than the energies' moved an energy of adsorption by up to 0.01 eV (0.9%), a wider cell (where the site was the same) by 0.01 eV (0.9%), and more held layers by 0.04 eV (2.9%), where the percentages are of those energies' mean size.", "method": "Plane-wave PAW DFT. rev-vdW-DF2 made the structures and vibrations, from starts that learned potentials proposed, and r²SCAN+rVV10, optB88-vdW and RPBE are single points on those structures. optB88-vdW is close kin to rev-vdW-DF2, so their agreement shows little, and RPBE has no dispersion, so it binds large fragments too weakly. A star marks what is adsorbed. Each fragment is alone in its cell on a clean face, where a film that grows is crowded and rough. Energies are electronic, with no zero-point energy unless they say so. The slab is Al96Ni48, with its lowest 80 atoms held, in a cell of 1.93 nm² by 27.5 Å, with a dipole correction. Its k-mesh is 2×2 shifted for structures and 3×3 for energies, which are extrapolated from a Gaussian smearing of 0.2 eV. Each energy had a search for lower electronic states. rev-vdW-DF2's also tested for a magnet, and the other methods have spin only where it found one. Free molecules and solids were relaxed in rev-vdW-DF2 too, in cells and meshes of their own, and each method has one cutoff for them and the slab. Atoms count as bonded within 1.22 times the sum of their covalent radii plus 0.1 Å, and hollows of different stacking aren't told apart. Wavenumbers are with the slab held still, so by the reduced mass the stretch of a bond to one of its atoms is too low, by up to about half where that atom is much the lighter.", "search": "The learned potential PET-MAD relaxed 112 starts, which were made by docking it at random sites. It then tried 96 changes to the lowest. Another learned potential relaxed 144 more starts. DFT relaxed 6 of the proposed structures. Its state came from none of those searches' starts, but from a second search or a saddle's descent.", "known_errors": ["Against 9 binding energies of H, O and small molecules on Ru, Rh and Ir, derived from measurements, the mean absolute error was 0.33 eV (29% of the mean size) in rev-vdW-DF2, 0.49 (43%) in r²SCAN+rVV10, 0.33 (29%) in optB88-vdW and 0.29 (25%) in RPBE. In rev-vdW-DF2, all of them were too strong. RPBE's error is mostly that of NH₃ and two alkanes, which it binds too weakly or not at all. In rev-vdW-DF2, 7 differences between them of over 0.2 eV (0.61 on average) were 25% off, and 100% had the right sign. So rev-vdW-DF2 missed our pass mark (0.2 eV and 25%, with differences under 50% off and 85% right in sign). Trends between faces are barely tested. No measured case had a halogen, a precursor or a large ligand, or was on Mo or a compound.", "In all 26 whole reactions that were checked against tabulated enthalpies (of metal halides, carbonyls and RuO₄), all four methods put the way from the gaseous precursor to the film too far uphill, by a mean 1.6 to 1.9 eV a molecule (47% to 57% of the mean size). Their spread doesn't show this error, and how it's shared among the steps is unknown.", "A random 75 early fragments were searched again, about three times as hard and from another seed. In rev-vdW-DF2 that found a state over 0.1 eV lower (3% of a mean formation energy) in 6 of them, by at most 0.8 eV. The larger ones among them had had about 50 to 65 starts on PET-MAD, where later ones have 112."], "first_starts_that_became_something_else_on_PET-MAD": {"Al(CH3CH(CH2)CH3)(dmap)* + CH3CH(CH2)CH3*": 13, "Al(dmap)* + 2 CH3CH(CH2)CH3*": 2}, "adsorption_energy_eV": {"reaction": "Al(CH3CH(CH2)CH3)2(dmap)(g) → Al(CH3CH(CH2)CH3)2(dmap)*", "rev-vdW-DF2": -2.47, "r²SCAN+rVV10": -2.53, "optB88-vdW": -2.65, "RPBE": -0.39, "range": "2.26 eV, 112% of their mean size (0.18 eV without RPBE)", "signs": "agree"}, "formation_energy_eV": {"reaction": "Al(solid) + 13 CH4(g) + H2O(g) + NH3(g) → Al(CH3CH(CH2)CH3)2(dmap)* + 13.5 H2(g)", "rev-vdW-DF2": 5.61, "r²SCAN+rVV10": 6.67, "optB88-vdW": 5.08, "RPBE": 10.55, "range": "5.47 eV, 78% of their mean size (1.59 eV without RPBE)", "signs": "agree"}, "desorption": {"about": "Whole, by detailed balance with an ideal gas, assuming that every collision sticks with no barrier, on 15 sites a nm². It may react sooner. The adsorbate's atoms vibrate harmonically on a rigid slab, with imaginary modes and those under 50 cm⁻¹ raised to that, which understates the entropy of what is loosely bound.", "°C": [200, 300, 400], "rev-vdW-DF2_zero_point_change_on_adsorbing_eV": -0.05, "free_energy_of_adsorption_at_10_Pa_eV": {"rev-vdW-DF2": [-0.96, -0.65, -0.33], "r²SCAN+rVV10": [-1.03, -0.71, -0.4], "optB88-vdW": [-1.15, -0.83, -0.52]}, "log10_rate_constant_per_s": {"rev-vdW-DF2": [-6.5, -2.0, 1.1], "r²SCAN+rVV10": [-7.2, -2.6, 0.7], "optB88-vdW": [-8.5, -3.6, -0.2], "range": [2.0, 1.6, 1.3]}, "unbound_at_this_structure_or_too_weakly_bound_for_a_rate_in": ["RPBE"]}, "in_rev-vdW-DF2": {"bonded": "Al to 2 Al; O to 1 Al; N to 1 Al", "bonds_to_the_slab_Å": {"Al1–Al(s)": [2.66, 3.15], "O34–Al(s)": [1.88], "N38–Al(s)": [2.23]}, "own_bonds_Å": {"Al1–C2": 2.01, "C2–C5": 1.53, "C5–C7": 1.53, "C5–C11": 1.53, "Al1–C15": 2.02, "C15–C18": 1.54, "C18–C20": 1.53, "C18–C24": 1.53, "C28–C32": 1.52, "Al1–O34": 1.93, "C32–O34": 1.45, "C32–C35": 1.54, "C35–N38": 1.5, "N38–C39": 1.49, "N38–C43": 1.49}, "bader_charge_e": -0.69, "bader_charges_e": {"Al1": 2.04, "C2": -0.62, "C5": 0.08, "C7": 0.01, "C11": 0.02, "C15": -0.63, "C18": 0.08, "C20": 0.01, "C24": 0.02, "C28": 0.02, "C32": 0.47, "O34": -1.43, "C35": 0.26, "N38": -1.08, "C39": 0.27, "C43": 0.28}, "work_function_eV": {"clean": 3.88, "with_it": 3.39}, "largest_move_of_a_slab_atom_Å": 0.34, "wavenumbers_cm-1": "40 43 49 64 66 79 83 86 91 99 112 131 151 156 163 178 190 199 215 230 242 246 256 259 268 275 291 318 324 327 347 372 380 401 414 420 421 447 488 494 573 587 609 621 655 800 803 813 846 880 884 888 903 929 932 935 937 963 979 993 1002 1025 1034 1042 1076 1084 1114 1131 1132 1135 1145 1155 1164 1175 1186 1208 1237 1257 1258 1262 1277 1281 1329 1336 1339 1350 1354 1357 1362 1383 1383 1390 1405 1419 1420 1424 1424 1428 1429 1431 1437 1439 1441 1441 1443 1444 1446 1449 2599 2679 2814 2871 2875 2885 2901 2903 2908 2909 2911 2912 2912 2918 2924 2946 2962 2972 2972 2974 2979 2979 2980 2982 2992 2998 3010 3012 3031 3036", "poses_and_their_eV_above_it_on_the_structures_mesh": [["Al to 2 Al; O to 1 Al; N to 1 Al", 0.0], ["Al to 2 Al; O to 1 Al; N to 1 Al", 0.44], ["O to 1 Al", 0.68], ["Al to 1 Al; O to 1 Al; N to 1 Al", 0.69], ["O to 1 Al", 0.71]], "structure_Å": "Al1 0.00 0.00 2.70; C2 1.80 0.37 3.53; H3 2.50 -0.42 3.21; H4 1.72 0.27 4.64; C5 2.42 1.73 3.22; H6 2.47 1.82 2.09; C7 1.53 2.89 3.68; H8 0.53 2.84 3.22; H9 1.97 3.87 3.43; H10 1.40 2.85 4.78; C11 3.85 1.89 3.74; H12 4.29 2.85 3.43; H13 3.85 1.84 4.84; H14 4.49 1.08 3.36; C15 -1.62 0.03 3.90; H16 -1.86 -1.03 4.15; H17 -1.33 0.49 4.87; C18 -2.89 0.72 3.39; H19 -2.99 0.49 2.30; C20 -2.80 2.23 3.53; H21 -2.73 2.52 4.59; H22 -3.69 2.73 3.11; H23 -1.91 2.63 3.02; C24 -4.17 0.18 4.04; H25 -4.28 -0.90 3.87; H26 -5.07 0.68 3.63; H27 -4.16 0.36 5.13; C28 0.71 -2.90 4.12; H29 1.76 -2.62 3.95; H30 0.24 -2.13 4.75; H31 0.68 -3.85 4.66; C32 -0.01 -3.04 2.78; H33 0.53 -3.81 2.19; O34 0.09 -1.81 2.03; C35 -1.48 -3.48 2.93; H36 -1.78 -3.43 3.99; H37 -2.13 -2.78 2.38; N38 -1.82 -4.86 2.44; C39 -3.22 -5.13 2.87; H40 -3.29 -5.10 3.97; H41 -3.52 -6.13 2.52; H42 -3.89 -4.37 2.45; C43 -0.96 -5.86 3.13; H44 -1.04 -5.74 4.22; H45 0.09 -5.75 2.82; H46 -1.28 -6.87 2.85; Al(s) 0.41 -1.85 0.18; Al(s) -0.16 1.03 0.25; Al(s) -1.71 -5.11 0.23"}, "run_times": ["a search for a fragment's poses with the learned potential PET-MAD (190 atoms): 1,907 s on 16 vCPUs (Intel Xeon).", "relaxations with a learned potential, and not DFT (190 atoms): 41 s on one shared H100.", "rev-vdW-DF2 relaxation of a slab, 7 runs (144 to 190 atoms): 128 to 916 s each on 16 vCPUs (AMD EPYC, AMD EPYC 9755, Intel Xeon).", "rev-vdW-DF2 single point on a slab, with a search for lower electronic states, 2 runs (144 atoms): 99 to 707 s each on 16 vCPUs (AMD EPYC, Intel Xeon).", "r²SCAN+rVV10 single point on a slab, with a search for lower electronic states, 2 runs (144 to 190 atoms): 380 to 503 s each on 16 vCPUs (Intel Xeon, Intel Xeon 6975P-C).", "optB88-vdW single point on a slab, with a search for lower electronic states, 2 runs (144 to 190 atoms): 102 to 248 s each on 16 vCPUs (AMD EPYC, AMD EPYC 9755).", "RPBE single point on a slab, with a search for lower electronic states, 2 runs (144 to 190 atoms): 76 to 174 s each on 16 vCPUs (AMD EPYC, AMD EPYC 9755).", "a run of the DFT code that needed more memory (190 atoms): 710 s on 16 vCPUs (AMD EPYC 9755).", "rev-vdW-DF2 single point on a slab, with a search for lower electronic states (190 atoms): 667 s on 32 vCPUs (AMD EPYC 9755).", "rev-vdW-DF2 force constants of an adsorbate by finite differences in the DFT code, 8 runs (190 atoms): 2,502 to 3,269 s each on 16 vCPUs (AMD EPYC 9755, Intel Xeon 6975P-C)."]}